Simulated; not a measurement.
{"formula": "NaLaMgH6", "space_group": "P3", "property": "spin–orbit splittings at the band edges", "method": {"name": "r²SCAN with spin–orbit coupling", "program": "dft", "known_error": "In our tests on 11 semiconductors with no atom heavier than tellurium, r²SCAN's split-off energies were typically 5% under the measured ones (in Carrier and Wei, arXiv:cond-mat/0403409), while its gaps are usually too narrow, and its spin splittings have had only one test against measurement (Sakano et al., arXiv:1205.3005)."}, "notes": ["The bands, and so the gap, were made self-consistent with spin–orbit coupling, with no atom moved.", "Coordinates of k are in the reciprocal axes of the conventional cell.", "The remaining notes are on the crystal's structure and ground state.", "The gap in r²SCAN is typically 20 to 30% too narrow, by our tests."], "values": {"r²SCAN_gap_without_the_coupling_eV": 3.42, "r²SCAN_gap_with_the_coupling_eV": 3.41, "valence_top_at": "near k = (0.32, 0.33, 0.01)", "conduction_bottom_at": "near k = (0.03, 0.48, 0.43)", "valence_spin_splitting_meV": 14, "conduction_spin_splitting_meV": 7}, "structure": {"cell": {"a": 5.387, "c": 3.968}, "sites": [["Na", "1a", 0, 0, 0], ["La", "1b", "1/3", "2/3", 0.4764], ["Mg", "1c", "2/3", "1/3", 0.7969], ["H", "3d", 0.0463, 0.4586, 0.975], ["H", "3d", 0.3339, 0.2243, 0.5032]], "relaxed_in": "r²SCAN", "starting_structure": "a calculated one, made by putting other elements into a structure from the Materials Project or the Crystallography Open Database and relaxing it with the learned potential PET-OMat"}, "ground_state": {"method": "r²SCAN", "program": "dft", "energy_above_hull_meV_per_atom": 24, "magnetic_order": "none"}, "notes_on_the_results": {"notes": ["Without the coupling, neither edge is a threefold level that lies clear of the other bands, so no split-off energy is given.", "Spins at the valence edge: the band's two branches lie 14 meV apart, with their spins along [0 0 1]. The edge is a valley away from the k-points at which time reversal makes them meet, so it has no linear coefficient. Of such points the band comes nearest to the edge at Γ, 91 meV lower, near which its branches part by 2αk, with α of 0.28 eV Å along [0 0 1] and next to nothing across it.", "Spins at the conduction edge: the band's two branches lie 7.0 meV apart. The edge lies 0.121 Å⁻¹ from L, where time reversal makes them meet, and 11 meV lower than the band there. That is more than the splitting, so the edge has been moved by something else, and no linear coefficient describes it. Close to L the band's branches part by 2αk, with α of 0.07 eV Å roughly along [1 −3 1], under 0.05 roughly along [0 0 1], and next to nothing at right angles to both, which doesn't count as the edge's."]}, "run_times": {"this_property": ["r²SCAN+SOC single point with band energies (9 atoms, 96 k-points, with a search for the band edges over many further k-points): 30 s on 16 vCPUs (Intel Xeon)."]}}